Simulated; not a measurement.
{"formula": "SnV2O6", "space_group": "P-31m", "property": "surface energy and work function", "of": {"face": "(1 0 -1 2)", "termination": "O, with V at 0.29 Å, O at 0.59 Å and O at 0.73 Å beneath it as cut"}, "method": {"name": "r²SCAN on a slab", "program": "dft", "known_error": "In our r²SCAN tests on four faces of Fe and Ni, work functions were 0.25 to 1.0 eV too low, and Fe's mean surface energy matched measurement; other magnets' are untested."}, "notes": ["The slab was started in the crystal's magnetic order, and no other was tried at the face.", "The surface stress is rough: in our test on one face of a metal, it went from 0.8 to 1.9 N/m with the mesh and the thickness.", "The moments are sizes, for each element's outermost atoms, however deep those lie. Each is within a sphere whose radius is about 0.4 of its atom's shortest bond, so a change in that bond at the face changes the value by that alone.", "The cut parts a slightly buckled plane of atoms, and a face that ends in the whole plane can have very different values.", "The slab is bare and stoichiometric. A learned potential (PET-OMat) chose its cut and starting positions, from which r²SCAN relaxed it. A reconstruction may have been missed, and no other thickness was tried.", "The values leave out spin–orbit coupling.", "The remaining notes are on the crystal's structure and ground state.", "Without a U, r²SCAN can turn an insulating oxide or halide with moments into a metal.", "r²SCAN can give a metal moments that are too large, or that the real one lacks, and can choose the wrong order."], "caution": "Some of these results are doubtful; see the notes after them.", "structure": {"cell": {"a": 4.873, "c": 4.545}, "sites": [["Sn", "1a", 0, 0, 0], ["V", "2d", "1/3", "2/3", 0.5], ["O", "6k", 0.3454, 0, 0.2658]], "relaxed_in": "r²SCAN", "starting_structure": "a calculated one, made by putting other elements into a structure from the Materials Project or the Crystallography Open Database and relaxing it with the learned potential PET-OMat", "slab": {"atoms": 108, "thickness_A": 11.9, "surface_cell": {"a": 9.66, "b": 9.76, "gamma": 89.9}}}, "values": {"surface_energy_J_per_m2": 0.66, "work_function_eV": 5.7, "tensile_surface_stress_averaged_over_directions_N_per_m": -0.5, "outer_atoms_move_out_from_slab_middle_A": {"O": 0.12}, "moment_within_spheres_of_topmost_atoms_μB": {"V": 0.01}, "their_moment_within_spheres_in_the_crystal_μB": {"V": 0.77}}, "ground_state": {"method": "r²SCAN", "program": "dft", "energy_above_hull_meV_per_atom": 52, "magnetic_order": "ferromagnetic"}, "notes_on_the_results": {"notes": ["Relaxing moves O atoms by up to 1.2 Å, so the values are of a face that has rearranged, and may no longer end as it was cut.", "The cut breaks 8.5 Sn–O (2.07 Å) and 8.5 V–O (1.87 to 1.94 Å) bonds per nm², for the two new faces together.", "Another cut of this face gives 0.75 J/m².", "The remaining notes are on the crystal's structure and ground state.", "A distortion to a lower symmetry strains the crystal by up to 1.2% and shifts atoms by up to 0.06 Å, which is averaged out in the structure that is given."]}, "run_times": {"this_property": ["The learned potential PET-OMat, first guess at the structure, which DFT may not use (18 atoms): 8 s on 4 vCPUs (AMD EPYC).", "The learned potential PET-OMat, screening and relaxations of candidate slabs, 4 runs: from 60 s (at most 96 atoms, 1 face) to 5.7 min (at most 165 atoms, 5 faces) on 16 vCPUs (AMD EPYC), summing to 11 min.", "r²SCAN relaxation in a fixed cell (108 atoms, 16 k-points, spin-polarised, cell with vacuum, 13 steps): 22 s on one H100 GPU.", "r²SCAN relaxation in a fixed cell, 4 runs (spin-polarised, cell with vacuum): from 2.0 min (36 atoms, 48 k-points, 8 steps) to 13 min (108 atoms, 16 k-points, 12 steps) on 16 vCPUs (AMD EPYC), summing to 23 min.", "r²SCAN single point, 7 runs (spin-polarised): from 96 s (18 atoms, 1,188 k-points) to 11 min (108 atoms, 36 k-points, cell with vacuum) on 16 vCPUs (AMD EPYC), summing to 28 min.", "r²SCAN single point (18 atoms, 1,260 k-points, spin-polarised): 6 s on one H100 GPU.", "r²SCAN single point with band energies, 2 runs (spin-polarised, cell with vacuum): 4.0 min (54 atoms, 84 k-points, bands at 22 k-points) and 8.9 min (108 atoms, 36 k-points, bands at 14 k-points) on 16 vCPUs (AMD EPYC).", "Together these used 20 vCPU-hours and 27 s of an H100.", "These runs were for 5 cuts of its faces together."]}}